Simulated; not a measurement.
{"formula": "Cr(NH3)2HP2O7·3H2O", "space_group": "P-1", "property": "effective masses", "method": {"name": "r²SCAN+U+rVV10 without spin–orbit coupling or phonons, as the bare bands' conductivity masses, averaged over each edge's carriers at 300 K", "program": "The DFT code and BoltzTraP2 26.3.1"}, "notes": ["A carrier's mass is the harmonic mean over directions.", "The distance to the next band is the least at one k-point, among the states within 0.1 eV of the edge.", "The moments are held in their order, which a real crystal may have lost at 300 K. Another order, even of nearly the same energy, can halve or double a heavy mass.", "Values are capped at 50 mₑ. A heavier mass is only rough, and the interpolation's noise can make it far too light.", "These masses can depend strongly on the U, and with the same U two codes differed by a quarter in one of our tests. Real carriers in such a crystal may hop as small polarons, which are left out.", "Coordinates of k are in the reciprocal axes of the conventional cell.", "The remaining notes are on the crystal's structure and ground state.", "In our tests on oxides, the gap in r²SCAN with a U missed measured ones by 0.5 eV on average, and was about as often too wide as too narrow.", "r²SCAN+U+rVV10 can choose the wrong magnetic order, or give one to a crystal that really has none."], "caution": "Some of these results are doubtful; see the notes after them.", "values": {"electron_mass_mₑ": 35, "electron_masses_by_direction_mₑ": {"along b": 12, "at 11° from a": "over 50", "at 2° from the normal to the ab plane": "over 50"}, "electron_density_of_states_mass_mₑ": 17, "effective_density_of_conduction_states_at_300_K_per_cm3": 1.7e+21, "conduction_bottom_at": "zone-boundary point k = (0, 0, 0.5)", "distance_to_the_next_conduction_band_of_its_spin_eV": 0.18, "hole_mass_mₑ": "over 50", "hole_masses_by_direction_mₑ": {"at 2° from a": "over 50", "at 12° from b": "over 50", "at 5° from the normal to the ab plane": "over 50"}, "hole_density_of_states_mass_mₑ": 23, "effective_density_of_valence_states_at_300_K_per_cm3": 2.8e+21, "valence_top_at": "zone-boundary point k = (0.5, −0.5, 0)", "distance_to_the_next_valence_band_of_its_spin_eV": 0.07}, "structure": {"cell": {"a": 6.865, "b": 8.098, "c": 9.52, "alpha": 104.48, "beta": 100.36, "gamma": 101.82}, "sites": [["N", "2i", 0.1626, 0.4292, 0.3898], ["N", "2i", 0.3126, 0.2124, -0.0054], ["H", "2i", 0.0437, 0.3414, 0.4051], ["H", "2i", 0.0456, 0.6918, 0.0237], ["H", "2i", 0.1079, 0.2937, 0.7192], ["H", "2i", 0.1381, 0.729, 0.888], ["H", "2i", 0.1178, 0.5415, 0.3893], ["H", "2i", 0.2079, 0.0964, 0.9324], ["H", "2i", 0.2078, 0.211, 0.5931], ["H", "2i", 0.2217, 0.9286, 0.5041], ["H", "2i", 0.2795, 0.4648, 0.4833], ["H", "2i", 0.297, 0.646, 0.2021], ["H", "2i", 0.3204, 0.2959, 0.9308], ["H", "2i", 0.4513, 0.1826, 0.0134], ["H", "2i", 0.4749, 0.3878, 0.7597], ["Cr", "2i", 0.2462, 0.3197, 0.1964], ["P", "2i", 0.2189, 0.9646, 0.278], ["P", "2i", 0.3805, 0.8257, 0.7109], ["O", "2i", 0.0172, 0.6564, 0.9133], ["O", "2i", 0.1219, 0.0769, 0.1961], ["O", "2i", 0.1193, 0.7683, 0.2133], ["O", "2i", 0.2223, 0.0285, 0.4464], ["O", "2i", 0.212, 0.8048, 0.5757], ["O", "2i", 0.2289, 0.3142, 0.6787], ["O", "2i", 0.3148, 0.845, 0.8549], ["O", "2i", 0.3786, 0.5589, 0.1846], ["O", "2i", 0.4517, 0.9874, 0.2652], ["O", "2i", 0.5033, 0.3168, 0.3221]], "relaxed_in": "r²SCAN+U+rVV10 (U = 1 eV on Cr)", "starting_structure": "a calculated one from the Materials Project"}, "ground_state": {"method": "r²SCAN+U+rVV10", "program": "dft", "energy_above_hull_meV_per_atom": 25, "magnetic_order": "antiferromagnetic", "kind_of_order_is_decided_in_this_method": false}, "notes_on_the_results": {"notes": ["The conduction band comes within 0.02 eV of its bottom at the zone-boundary point k = (0.5, 0, 0) too.", "Electrons, whose edge lies at the zone-boundary point k = (0, 0, 0.5): 12.1 mₑ along b, 480 at 11° from a and 2300 at 2° from the normal to the ab plane, with a harmonic mean of 35.1. Their band comes within 0.02 eV of that edge at the zone-boundary point k = (0.5, 0, 0), where the gap counts as direct. Their density-of-states mass, with all bands and valleys, is 16.6 mₑ. At the edge's own wavevector, the next band of its spin lies 0.26 eV higher. Among the states within 0.1 eV of the edge, that vertical distance falls to about 0.18 eV.", "The valence band comes within 0.02 eV of its top at the zone-boundary point k = (0.5, 0, 0) too.", "Holes, whose edge lies at the zone-boundary point k = (0.5, −0.5, 0): 67 mₑ at 2° from a, 1600 at 12° from b and 4000 at 5° from the normal to the ab plane, with a harmonic mean of 190. Their band comes within 0.02 eV of that edge at the zone-boundary point k = (0.5, 0, 0), where the gap counts as direct. Their density-of-states mass, with all bands and valleys, is 23.2 mₑ. At the edge's own wavevector, the next band of its spin lies 0.17 eV lower. Among the states within 0.1 eV of the edge, that vertical distance falls to about 0.07 eV.", "The remaining notes are on the crystal's structure and ground state.", "The magnetic order is undecided, since the lowest states are too close to rank with confidence.", "The gap depends on the order: in r²SCAN+U+rVV10 and on the same k-points, another state, with a net moment of 3.0 μB per formula unit, has a gap that is 0.07 eV narrower."], "on_the_method": {"known_error": "We have no test on magnets or on crystals of molecules or on bands as narrow as its electrons' and holes', whose masses depend strongly on the functional and the U, and whose real carriers often hop as small polarons."}}, "run_times": {"this_property": ["r²SCAN+U+rVV10 single point with band energies, 4 runs (56 atoms, 96 k-points, spin-polarised): from 94 s (bands at 110 k-points) to 9.9 min (bands at 320 k-points) on 16 vCPUs, summing to 21 min.", "BoltzTraP2, band interpolation and Boltzmann transport (56 atoms, 10 bands, 132 irreducible k-points): 4 s on 4 vCPUs (AMD EPYC).", "Together these used 5.6 vCPU-hours."]}}